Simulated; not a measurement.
{"formula": "SrNiF6", "space_group": "R-3m", "property": "point defect", "of": {"defect": "Li on Sr's site"}, "method": {"name": "HSE06 supercell at one k-point, with the atoms held where r²SCAN left them after a search in PBEsol, and corrected for its size", "program": "VASP 6.6.1, with our DFT code for the band gap and the permittivities, and pydefect 0.10.1 for the correction"}, "notes": ["Charges from +1 to −1 were calculated, in a supercell of 72 atoms whose images lie 9.7 Å apart. There, at one mean-value k-point, away from Γ, VASP relaxed nine defect structures with PBEsol, and then, with r²SCAN, the best at each charge that the defect held. A relaxation stops, often at its first step in the second functional, once it is predicted to gain under 4 meV more in the first or 8 meV in the second, and that gain is counted. One that runs out of steps may have up to 50 meV left. The size correction (after Kumagai and Oba) uses a static permittivity of 7.5 to 10.2 by axis.", "The host's Ni may turn high-spin beside a defect, which wasn't sought, so lower states may have been missed.", "The remaining notes are on the crystal's structure and ground state.", "The gap of a halide in r²SCAN is typically 25 to 35% too narrow, by our tests."], "caution": "Some of these results are doubtful; see the notes after them.", "structure": {"cell": {"a": 7.106, "c": 6.625}, "sites": [["Sr", "3a", 0, 0, 0], ["Ni", "3b", 0, 0, 0.5], ["F", "18h", 0.115, 0.885, 0.6614]], "relaxed_in": "r²SCAN", "starting_structure": "a measured one from the Crystallography Open Database"}, "values": {"stable_charges": null, "transition_levels": null}, "ground_state": {"method": "r²SCAN", "program": "our DFT code", "energy_above_hull_meV_per_atom": 0, "magnetic_order": "none"}, "notes_on_the_results": {"notes": ["VASP then ran HSE06 on two of the defect's structures and on the perfect cell, with the atoms held. Those are the states that were stable in r²SCAN or might become so, and the hybrid hasn't tested any other charge. The valence-band top is the perfect cell's highest level, moved by r²SCAN's step from its k-point to the true top, and the gap of 3.9 eV is HSE06's by our DFT code.", "Its levels in HSE06 aren't settled, since not every run finished soundly.", "Counting from the valence-band top, the study from r²SCAN's energies, in the same gap, has (0/−1) at 0.26 eV.", "These further numbers aren't settled. HSE06 has only a state at a charge of −1, and so no level.", "The remaining notes are on the crystal's structure and ground state.", "An estimate puts this formula's other structure higher. It rests on a stored DFT result in our DFT code's r²SCAN."], "on_the_method": {"known_error": "Only two deep acceptors' levels were checked, which were 0.06 and 0.13 eV deeper than measured."}}, "run_times": {"this_property": ["Our DFT code, r²SCAN single point (8 atoms, 100 k-points): 7 s on 4 vCPUs (AMD EPYC).", "Our DFT code, HSE06 single point with band energies (8 atoms, 5×5×5 k-mesh, bands at 3 k-points): 30 s on 16 vCPUs (AMD EPYC).", "Our DFT code, r²SCAN single point with band energies (8 atoms, 176 k-points, bands at 4 k-points): 6 s on 4 vCPUs (AMD EPYC).", "Our DFT code, r²SCAN DFPT Γ-point phonons, permittivity and Born charges with their ground state (8 atoms, 160 k-points, further k-points of its own for the field's response): 22 s on 16 vCPUs (AMD EPYC).", "pydefect, finite-size charge corrections, 20 runs: 2 to 5 s each on 4 vCPUs (AMD EPYC), summing to 64 s.", "Its runs, timed or not, include those on the perfect crystal, and the semilocal search for the defect's structures."]}}